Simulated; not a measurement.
{"formula": "In2Se3", "space_group": "P-3m1", "property": "effective masses", "method": {"name": "r²SCAN+rVV10 without spin–orbit coupling or phonons, as the bare bands' conductivity masses, averaged over each edge's carriers at 300 K", "program": "The DFT code and BoltzTraP2 26.3.1"}, "notes": ["A carrier's mass is the harmonic mean over directions.", "The distance to the next band is the least at one k-point, among the states within 0.1 eV of the edge.", "Coordinates of k are in the reciprocal axes of the conventional cell.", "The remaining notes are on the crystal's structure and ground state.", "A real form can lie above another if it is made at high pressure or temperature. DFT can also misrank two forms, as r²SCAN puts rutile above anatase, and hcp Co above bcc."], "caution": "Some of these results are doubtful; see the notes after them.", "structure": {"cell": {"a": 3.955, "c": 9.548}, "sites": [["In", "2d", "1/3", "2/3", 0.1947], ["Se", "1a", 0, 0, 0], ["Se", "2d", "1/3", "2/3", 0.6661]], "relaxed_in": "r²SCAN+rVV10", "starting_structure": "a calculated one from the Materials Project"}, "values": {"electron_mass_mₑ": 0.25, "electron_masses_by_direction_mₑ": {"in the ab plane": 0.22, "along c": 0.32}, "electron_density_of_states_mass_mₑ": 0.58, "effective_density_of_conduction_states_at_300_K_per_cm3": 1.1e+19, "conduction_bottom_at": "M", "distance_to_the_next_conduction_band_eV": 2.82, "hole_mass_mₑ": 0.7, "hole_masses_by_direction_mₑ": {"in the ab plane": 1.3, "along c": 0.37}, "hole_density_of_states_mass_mₑ": 4.0, "effective_density_of_valence_states_at_300_K_per_cm3": 2e+20, "valence_top_at": "near k = (0.14, 0.14, 0)", "distance_to_the_next_valence_band_eV": 0.15}, "measured": ["Measured on In2Se3 (phase not stated): electron mass 0.24 m_e."], "ground_state": {"method": "r²SCAN+rVV10", "program": "dft", "energy_above_hull_meV_per_atom": 20, "magnetic_order": "none"}, "notes_on_the_results": {"notes": ["The gap of these bands, 0.28 eV, is well under HSE06's with spin–orbit coupling, 0.61, so a light band's mass is probably too light.", "The remaining notes are on the crystal's structure and ground state.", "The crystal lies 20 meV per atom above another structure of this formula, one built by analogy with a form of In₂S₃, in space group I4_1/amd.", "In r²SCAN+rVV10, a gap as narrow as this crystal's is often half the real one, or less."], "on_the_method": {"known_error": "These bands' gap is far from HSE06's, which our tests don't cover, and a light band's mass can then be off by a factor of two or more."}}, "run_times": {"this_property": ["r²SCAN+rVV10 single point with band energies (5 atoms, 243 k-points, bands at 60 k-points): 9 s on 4 vCPUs (Intel Xeon).", "r²SCAN+rVV10 single point with band energies, 4 runs (5 atoms, 243 k-points): from 4 s (bands at 279 k-points) to 7 s (bands at 262 k-points) on 16 vCPUs (AMD EPYC), summing to 21 s.", "BoltzTraP2, band interpolation and Boltzmann transport (5 atoms, 6 bands, 561 irreducible k-points): 10 s on 4 vCPUs (Intel Xeon).", "Together these used 6.9 vCPU-minutes."]}}